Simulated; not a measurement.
{"formula": "Pb4FeSb6S14", "space_group": "P2_1/c", "property": "the electronic and static permittivities, Born charges and optical vibrations at Γ", "method": {"name": "the dielectric response, starting from the crystal as relaxed in PBE+U (U = 3.5 eV on Fe)", "program": "our DFT code", "run_in": "PBE+U", "as_run": ["Our DFT code calculated the response to a field and the vibrations at Γ by perturbation theory in PBE+U, for the relaxed crystal, in its magnetic order."], "by_quantity": ["birefringence: PBE+U, of the electrons alone, at long wavelengths; in size", "refractive index: PBE+U, of the electrons alone, at long wavelengths"], "in_general": "Perturbation theory gives the electronic permittivity and, except in most magnets, the Born charges. Where it can't take the ground state's functional, another stands in. Harmonic vibrations give the ions' part. Against measurements, r²SCAN's electronic permittivity was typically 5% off (HSE06's 2%), at worst 31% high or 66% low, and the top frequency 3%. Across 120 crystals, r²SCAN's static permittivity was typically 4% off below 20, and 21% above. Our DFT code gives the electrons' response and force constants. A repeat uses VASP. Our own scripts take slopes where runs give only forces or Berry phases, impose symmetry and sum rules, find the modes, and apply Gonze and Lee's formulas."}, "notes": ["Our DFT code calculated the response to a field and the vibrations at Γ by perturbation theory in PBE+U, for the relaxed crystal, in its magnetic order."], "caution": "Some of these results are doubtful; see the notes after them.", "values": {"electronic_permittivity": 11.54, "static_permittivity": null, "refractive_index": 3.396, "birefringence": 0.512, "lowest_optical_vibration_at_Γ_in_cm⁻¹": 15, "highest_vibration_at_Γ_without_the_longitudinal_shift_in_cm⁻¹": 320, "highest_vibration_at_Γ_with_the_longitudinal_shift_in_cm⁻¹": 324}, "structure": {"cell": {"a": 4.083, "b": 19.577, "c": 16.076, "beta": 93.42}, "sites": [["Pb", "4e", 0.0666, 0.1391, 0.1844], ["Pb", "4e", 0.1137, 0.2454, 0.4244], ["Fe", "2a", 0, 0, 0], ["Sb", "4e", 0.3034, 0.6609, 0.876], ["Sb", "4e", 0.328, 0.5576, 0.1049], ["Sb", "4e", 0.3847, 0.0551, 0.8158], ["S", "4e", 0.0274, 0.601, 0.5881], ["S", "4e", 0.0656, 0.0093, 0.2872], ["S", "4e", 0.1133, 0.1068, 0.4989], ["S", "4e", 0.1741, 0.2007, 0.717], ["S", "4e", 0.3552, 0.7296, 0.4519], ["S", "4e", 0.3996, 0.6652, 0.1845], ["S", "4e", 0.4566, 0.548, 0.4057]], "relaxed_in": "PBE+U (U = 3.5 eV on Fe)", "starting_structure": "a measured one from the Crystallography Open Database"}, "notes_on_the_results": {"notes": ["Electronic permittivity ε∞, with the ions held: 9.95 along b, and from 11.21 to 13.44 in the plane of a and c, with a mean of 11.54. Well below the gap and above the vibrations, the mean gives a refractive index of 3.396, and the birefringence is 0.512. In PBE+U, whose gaps are usually too narrow, the least direct gap is only 1.29 eV, and spin–orbit coupling is left out, so the index and the figures that follow from it may be far off.", "Born charges in e, as means over directions, with their range over an element's sites: Pb +3.84 to +3.97, Fe +2.75, Sb +3.82 to +4.09, S −3.47 to −2.56.", "The static permittivity is too unsure to count as a result. A polar vibration, at 15 cm⁻¹, is too near zero to tell whether the crystal would distort, since for such a vibration a real frequency under 27 cm⁻¹ can't be told from an imaginary one. As calculated, the static permittivity would be 53.1 along b, and from 46.2 to 69.5 in the plane of a and c, with a mean of 56.3. The polar vibrations' mean frequency, weighted by what each adds and taken over inverse squares, is only roughly 37 cm⁻¹.", "Optical vibrations at Γ, without the longitudinal shift, run from 15 to 320 cm⁻¹, and number 147. The lowest one's kinetic energy is 43% Pb, 32% Sb and 18% S, and the highest one's 81% S and 16% Sb. With the field that a long polar wave brings, the highest frequency in any direction is 324 cm⁻¹."], "on_the_method": {"caveats": ["In PBE+U, whose gaps are usually too narrow, the least direct gap is only 1.29 eV, and spin–orbit coupling is left out, so the index and the figures that follow from it may be far off.", "The static permittivity is too unsure to count as a result. A polar vibration, at 15 cm⁻¹, is too near zero to tell whether the crystal would distort, since for such a vibration a real frequency under 27 cm⁻¹ can't be told from an imaginary one."]}}, "run_times": {"this_calculation": ["Our DFT code, PBE+U DFPT Γ-point phonons, permittivity and Born charges with their ground state (50 atoms, 20 k-points, spin-polarised): 3.6 h on 32 vCPUs (AMD EPYC)."]}}